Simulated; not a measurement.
{"formula": "BaSi2O5", "space_group": "C2/c", "property": "point defect", "of": {"defect": "C on O's site", "site": ["O", "8f", 0.2369, 0.4354, 0.7806]}, "method": {"name": "r²SCAN supercell at one k-point, searched from several starting structures in PBEsol, relaxed in VASP, given its energies by single points in our DFT code, corrected for its size, and set against HSE06's band edges", "program": "VASP 6.6.1 for the supercells' structures, with our DFT code for their energies, our DFT code for the band edges and the permittivity, and pydefect 0.10.1 for the correction", "known_error": "Twenty-four acceptors' levels were 0.26 eV from measured ones on average, and mostly too deep; formation energies were 0.5 eV off for Schottky and Frenkel pairs, nearly all in halides, and a like calculation of neutral oxygen vacancies was 0.8 eV off. All those tests but the oxygen vacancies' had VASP's energies for the supercells, and not our DFT code's. The cells weren't relaxed again in our DFT code, which would usually change the energies only slightly. A capture's relaxation and emission peak are more sensitive to that."}, "notes": ["Each charge's spin was chosen at a k-point that splits degenerate levels, and in PBEsol unless another came close there, so a higher one may be the true one. Only the nearest neighbours are listed, so longer bonds may be left out. HSE06 often makes so wide a gap too narrow, by a few tenths of an eV or, in the widest, by over 2 eV, so levels may lie further from one edge or both than is given, and one just inside the true gap may be missed. The edges' error also passes into the formation energies of charged states, and of those with a shallow or localised carrier.", "The remaining notes are on the crystal's structure and ground state.", "The gap in r²SCAN is typically 20 to 30% too narrow, by our tests."], "caution": "Some of these results are doubtful; see the notes after them.", "structure": {"cell": {"a": 23.231, "b": 4.657, "c": 13.655, "beta": 97.53}, "sites": [["Ba", "4a", 0, 0, 0], ["Ba", "8f", 0.1638, 0.4523, 0.4362], ["Si", "8f", 0.0664, 0.1069, 0.7711], ["Si", "8f", 0.1022, 0.4116, 0.1504], ["Si", "8f", 0.237, 0.3758, 0.1795], ["O", "4e", 0, 0.77, 0.25], ["O", "8f", 0.0705, 0.4665, 0.5498], ["O", "8f", 0.0693, 0.1217, 0.1807], ["O", "8f", 0.0864, 0.0064, 0.3789], ["O", "8f", 0.1077, 0.3792, 0.7476], ["O", "8f", 0.1687, 0.322, 0.1355], ["O", "8f", 0.2297, 0.0072, 0.9061], ["O", "8f", 0.2369, 0.4354, 0.7806]], "relaxed_in": "r²SCAN", "starting_structure": "a measured one from the Crystallography Open Database"}, "values": {"host_band_gap_eV": 6.57, "stable_charges": [2, 1, 0, -1, -2], "transition_levels": [{"charges": "+2/+1", "above_valence_band_eV": 1.62, "below_conduction_band_eV": 4.96}, {"charges": "+1/0", "above_valence_band_eV": 3.38, "below_conduction_band_eV": 3.2}, {"charges": "0/-1", "above_valence_band_eV": 3.71, "below_conduction_band_eV": 2.86}, {"charges": "-1/-2", "above_valence_band_eV": 5.1, "below_conduction_band_eV": 1.47}], "formation_energy_with_fermi_level_at_valence_band_top_eV": {"+2": null, "+1": null, "0": 4.17, "-1": 7.88, "-2": 12.98}, "formation_energy_with_fermi_level_in_mid_gap_eV": 4.08, "growth_for_these_energies": {"favours_the_defect": "most", "chemical_potentials_from_elements_at_0_K_eV": {"C": 0.0, "O": -4.25}, "in_equilibrium_with": ["elemental C", "solid Ba₂Si₃O₈ from the Materials Project", "solid SiC from the Materials Project"]}, "unpaired_electrons": {"+2": null, "+1": null, "0": 2, "-1": 1, "-2": 0}}, "ground_state": {"method": "r²SCAN", "program": "our DFT code", "energy_above_hull_meV_per_atom": 0, "magnetic_order": "none"}, "notes_on_the_results": {"notes": ["Charges from +2 to −2 were calculated, in a supercell of 96 atoms whose images lie 9.3 Å apart. There, at one mean-value k-point, away from Γ, VASP relaxed 20 defect structures with PBEsol, and then, with r²SCAN, the best at each charge that the defect held. A relaxation stops, often at its first step in the second functional, once it is predicted to gain under 4 meV more in the first or 8 meV in the second, and that gain is counted. One that runs out of steps may have up to 50 meV left. The size correction (after Kumagai and Oba) uses a static permittivity of 6.7 to 9.2 by axis. Of three sites it is on the one that is lowest at a charge of −2, by 0.12 and 1.39 eV in PBEsol. Its other charges were started only there, and on another site its levels may differ. Of the eight sites that O has, only three were calculated.", "Aligned by the mean electrostatic potential, HSE06's valence-band top lies 0.81 eV below r²SCAN's, and its conduction-band bottom 0.31 eV above r²SCAN's, whose gap is 5.45 eV with the supercell's settings. Unless it is said below, a deep level stays put while those edges move, so its depth changes by that edge's shift.", "The formation energies and levels are from single points in our DFT code with r²SCAN, at the same k-point, on the structures that VASP relaxed: the perfect cell's and the defect's at charges of +2, +1, 0, −1 and −2. The elements' energies are our DFT code's too, as the chemical potentials are. The structures, the spins, the orbitals that decide which states count and the relaxation that follows a capture are VASP's. So are r²SCAN's own gap and band edges above, and the energy by which the perfect crystal traps a carrier, which therefore compares only roughly with the energies here.", "At a charge of −2, it has 3 Si at 1.76 to 2.05 Å, where O had 2 Si at 1.64 Å, and lies 0.7 Å off the site. At a charge of −1, with one unpaired electron and 76% of the atoms' spin on one C, it has 2 Si at 1.76 Å, where O had 2 Si at 1.64 Å. At a charge of 0, with two unpaired electrons and 75% of the atoms' spin on one C, it has 2 Si at 1.80 Å, where O had 2 Si at 1.64 Å. At a charge of +1, with one unpaired electron and 69% of the atoms' spin on one C, it has 1 O at 1.44 Å, where O had 2 Si at 1.64 Å (of which 2 Si are now 1.86 to 1.88 Å away), and lies 0.4 Å off the site, and one O atom has moved 1.4 Å towards the defect's site. At a charge of +2, it has 1 O at 1.31 Å, where O had 2 Si at 1.64 Å (of which 2 Si are now 1.92 to 1.95 Å away), and lies 0.5 Å off the site, and one O atom has moved 1.5 Å towards the defect's site.", "O₂ is taken as no richer than at 1000 K and 1 bar, and all else is at 0 K. With the Fermi level near enough to the valence-band top, or less than 0.08 eV below the conduction-band bottom, its energy is below zero, so it would form until it had pushed the Fermi level back.", "Another form of this crystal is 5 meV per atom lower, so this one may be unstable to a distortion that this supercell can't hold.", "With two or more holes, this defect may have a lower structure than the search found, since the atoms around it can then bond or move in more ways than were tried. So the values that this is likeliest to change aren't given, and the others are for the structures that were found."]}, "run_times": {"this_property": ["Our DFT code, r²SCAN single point (48 atoms, 15 k-points): 13 s on 16 vCPUs (AMD EPYC).", "Our DFT code, r²SCAN single point, 6 runs (96 atoms, 1 k-point): from 32 s to 1.9 min (spin-polarised, charged cell) on 4 vCPUs (Intel Xeon), summing to 7.5 min.", "Our DFT code, HSE06 single point (48 atoms, 10 k-points): 2.6 min on 32 vCPUs (AMD EPYC).", "Our DFT code, r²SCAN single point with band energies (48 atoms, 48 k-points, bands at 4 k-points): 21 s on 16 vCPUs (AMD EPYC).", "Our DFT code, r²SCAN DFPT Γ-point phonons, permittivity and Born charges with their ground state (48 atoms, 15 k-points, further k-points of its own for the field's response): 2.3 min on 16 vCPUs (AMD EPYC).", "pydefect, finite-size charge corrections, 22 runs: 2 to 4 s each on 4 vCPUs, summing to 62 s.", "Its runs, timed or not, include those on the perfect crystal, and any on an element, but not those behind its hull of competing phases."]}}